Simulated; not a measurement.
{"formula": "Na2(O2)Cl", "space_group": "C2/m", "property": "relaxed structure and formation energy", "method": {"name": "r²SCAN", "program": "dft", "known_error": "On oxides and halides in our tests, it missed measured formation enthalpies by 0.07 eV per atom and volumes by 1% on average. Its competing phases and elements may have used any of our builds. Put on one zero, their energies agreed within 0.13 meV per atom in nine of ten, but about one magnetic run in fifty ended in another state."}, "notes": ["A learned potential took the relaxation's first steps, and DFT finished it. No distortion of lower symmetry was looked for, except any that an order of spins or orbitals brings, so the crystal may be unstable against one.", "The hull is built from a list of measured and predicted phases of these elements, in the same method. Most of those were relaxed by a learned potential and then loosely by DFT, which in a few left the potential's cell as it was.", "The formation energy is relative to bcc Na, Cl₂ molecules and O₂ molecules.", "Our list of phases has no other structure of this formula, so none was compared.", "Where the moments lie on non-metals, the gap in r²SCAN can be far narrower than a hybrid functional's.", "r²SCAN can choose the wrong magnetic order, or give one to a crystal that really has none."], "caution": "Some of these results are doubtful; see the notes after them.", "structure": {"cell": {"a": 7.211, "b": 3.889, "c": 6.356, "beta": 108.13}, "sites": [["Na", "4i", 0.2516, 0, 0.7406], ["Cl", "2a", 0, 0, 0], ["O", "4i", 0.4039, 0, 0.4493]], "relaxed_in": "r²SCAN", "before_relaxation": {"source": "a calculated one from the Alexandria database", "space_group": "C2/m", "cell": {"a": 7.147, "b": 3.893, "c": 6.615, "beta": 106.67}, "sites": [["Na", "4i", 0.2553, 0, 0.7447], ["Cl", "2a", 0, 0, 0], ["O", "4i", 0.4025, 0, 0.4519]]}}, "values": {"formation_energy_eV_per_atom": -1.345, "energy_above_hull_meV_per_atom": 7, "cohesive_energy_eV_per_atom": 3.17, "band_gap_eV": 0.35, "gap_is_direct": false, "least_direct_gap_eV": 0.65, "density_g_per_cm3": 2.22, "volume_Å3_per_atom": 16.94, "magnetic_order": "ferromagnetic", "kind_of_order_is_decided_in_this_method": false, "net_moment_μB_per_formula_unit": 1.0, "dimensions_of_bonding": 3, "is_polar": false, "nearest_neighbours_Å": {"O–O": 1.33, "Na–O": 2.38, "Na–Cl": 2.81}, "neighbours": {"Na": "3 O (2 at 2.38 and 1 at 2.43 Å) and 3 Cl at 2.81 Å [NaO₃Cl₃ octahedron, angles 81 to 110°; 1 more O at 3.08 Å]", "Cl": "6 Na at 2.81 Å", "O": "1 O at 1.33 Å and 3 Na (2 at 2.38 and 1 at 2.43 Å)"}, "shortest_distances_of_other_pairs_Å": {"Na–Na": 3.62}, "lowest_mixture_of_other_formulas": [{"formula": "NaO2", "space_group": "Pnnm", "share_of_atoms": 0.6, "formation_energy_eV_per_atom": -0.856, "structure_is_from": "the Materials Project"}, {"formula": "NaCl", "space_group": "Fm-3m", "share_of_atoms": 0.4, "formation_energy_eV_per_atom": -2.098, "structure_is_from": "the Materials Project"}], "energy_above_that_mixture_meV_per_atom": 7}, "notes_on_the_results": {"notes": ["Another state ties with parallel spins, which are shown by convention.", "Through its 3 Cl and 3 O, Na shares edges with 7 Na, and corners with 7 Na (Na–Cl–Na 94 to 180°).", "The magnetic order is undecided, since the lowest states are too close to rank with confidence.", "The band gap is indirect, from the zone-boundary point k = (1, 0, −0.5) to Γ. Both edges of the gap belong to the minority spin. The least direct gap within one spin lies at the zone-boundary point k = (1, 0, 0). Here k is in the reciprocal axes of the conventional cell."]}, "run_times": {"relaxation_and_ground_state": ["The learned potential PET-MAD, first guess at the structure, which DFT may not use (5 atoms): 13 s on 4 vCPUs (AMD EPYC).", "r²SCAN single point, 11 runs: from 5 s (5 atoms, 160 k-points, light settings) to 18 s (5 atoms, 450 k-points, spin-polarised) on 4 vCPUs, summing to 94 s.", "r²SCAN single point, 4 runs (spin-polarised): from 6 s (10 atoms, 96 k-points, light settings) to 15 s (10 atoms, 240 k-points) on 16 vCPUs, summing to 38 s.", "r²SCAN relaxation, 2 runs (5 atoms, spin-polarised): 6 s (240 k-points, 2 steps) and 17 s (500 k-points, 8 steps) on 16 vCPUs (AMD EPYC).", "r²SCAN single point with band energies (5 atoms, 480 k-points, bands at 392 k-points, spin-polarised): 6 s on 16 vCPUs (AMD EPYC).", "r²SCAN single point with band energies (5 atoms, 480 k-points, bands at 26 k-points, spin-polarised): 14 s on 4 vCPUs (Intel Xeon).", "Together these used 26 vCPU-minutes."]}}